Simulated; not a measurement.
{"formula": "NbNiRuRh", "space_group": "Pmmm", "property": "Mössbauer parameters", "of": {"nucleus": "99Ru"}, "method": {"name": "r²SCAN", "program": "dft", "known_error": "In our tests its isomer shifts missed 11 measured ones by 0.06 mm/s on average, of a range of 1.9."}, "notes": ["The parameters are for atoms at rest. Velocities are for the γ ray of 89.4 keV. The coupling is eQVzz, for the excited level's tabulated quadrupole moment Q of +231 mb (Stone, IAEA, INDC(NDS)-0833, 2021).", "The hyperfine field rests on the calculated magnetic order, leaves out its orbital and dipolar parts, which can be as large, and isn't given as a value. In our tests on two oxides, with parallel spins, it was 0.9 and 2.9 times the measured one.", "The isomer shift is against Ru metal, from the density at the nucleus by a straight line that is fitted to the measured shifts of 11 sites. Four of those are complex ions, which we calculated in salts of our own choice. We haven't compared this nucleus's calculated couplings with measured ones.", "The gradients are those of the magnetic state, whose order, uneven filling of the orbitals or slight distortion can give a site a gradient or an asymmetry that the structure's symmetry forbids."], "caution": "The crystal's structure or ground state is in some doubt; see the notes after the results.", "structure": {"cell": {"a": 3.678, "b": 3.819, "c": 3.904}, "sites": [["Nb", "1a", 0, 0, 0], ["Ni", "1g", 0, 0.5, 0.5], ["Ru", "1f", 0.5, 0.5, 0], ["Rh", "1d", 0.5, 0, 0.5]], "relaxed_in": "r²SCAN", "starting_structure": "a calculated one from the Alexandria database"}, "values": {"sites": {"Ru": {"isomer_shift_mm_per_s": -0.02, "quadrupole_coupling_mm_per_s": -0.39, "Vzz_1e21_V_per_m2": -5.05, "asymmetry": 0.79, "Vzz_axis": "along c", "contact_hyperfine_field_T": null}}}, "ground_state": {"method": "r²SCAN", "program": "dft", "energy_above_hull_meV_per_atom": 14, "magnetic_order": "ferromagnetic", "kind_of_order_is_decided_in_this_method": false}, "notes_on_the_results": {"notes": ["At Ru the calculation gives a contact hyperfine field of −2.8 T, counted as positive along the crystal's net spin moment.", "By Löwdin's projections, Ru's d orbitals hold 7.36 electrons, and dxy + dx²−y² − (dxz + dyz)/2 − dz² is +0.03, with z along the axis of Vzz. These counts move charge from anions to cations, so they compare only between sites with like neighbours, and to about 0.03 electron. A positive imbalance makes Vzz more positive, but uneven p orbitals, which aren't counted, often outweigh it.", "The remaining notes are on the crystal's structure and ground state.", "The magnetic order is undecided, since the lowest states are too close to rank with confidence. DFT often gives a metal weak moments that the real one lacks, so this one's may not be real."]}, "run_times": {"this_property": ["r²SCAN single point with electric field gradients, 2 runs (4 atoms, spin-polarised): 93 s (7,200 k-points) and 3.9 min (18,480 k-points) on 16 vCPUs (AMD EPYC).", "r²SCAN single point (4 atoms, 3,744 k-points, spin-polarised): 69 s on 16 vCPUs (AMD EPYC).", "Together these used 1.8 vCPU-hours."]}}